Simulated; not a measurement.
{"formula": "KCdCoCl5", "space_group": "C2/c", "property": "effective masses", "method": {"name": "r²SCAN+U+rVV10 without spin–orbit coupling or phonons, as the bare bands' conductivity masses, averaged over each edge's carriers at 300 K", "program": "The DFT code and BoltzTraP2 26.3.1"}, "notes": ["A carrier's mass is the harmonic mean over directions.", "The distance to the next band is the least at one k-point, among the states within 0.1 eV of the edge.", "The moments are held in their order, which a real crystal may have lost at 300 K. Another order, even of nearly the same energy, can halve or double a heavy mass.", "These masses can depend strongly on the U, and with the same U two codes differed by a quarter in one of our tests. Real carriers in such a crystal may hop as small polarons, which are left out.", "The remaining notes are on the crystal's structure and ground state.", "In our tests on five chlorides and bromides, the gap in r²SCAN with a U was up to 1.5 eV too narrow.", "r²SCAN+U+rVV10 can choose the wrong magnetic order, or give one to a crystal that really has none."], "caution": "Some of these results are doubtful; see the notes after them.", "values": {"electron_mass_mₑ": 8.3, "electron_masses_by_direction_mₑ": {"along c": 4.8, "normal to the bc plane": 12, "along b": 14}, "electron_density_of_states_mass_mₑ": 5.4, "effective_density_of_conduction_states_at_300_K_per_cm3": 3.1e+20, "distance_to_the_next_conduction_band_of_its_spin_eV": 0.0, "hole_mass_mₑ": 4.1, "hole_masses_by_direction_mₑ": {"at 2° from a": 1.8, "at 2° from the normal to the ab plane": 6.7, "along b": 41}, "hole_density_of_states_mass_mₑ": 3.7, "effective_density_of_valence_states_at_300_K_per_cm3": 1.8e+20, "distance_to_the_next_valence_band_of_its_spin_eV": 0.0}, "structure": {"cell": {"a": 8.594, "b": 11.592, "c": 9.158, "beta": 112.08}, "sites": [["K", "4e", 0, 0.3516, 0.25], ["Cd", "4a", 0, 0, 0], ["Co", "4e", 0, 0.6844, 0.25], ["Cl", "4e", 0, 0.0873, 0.25], ["Cl", "8f", 0.1236, 0.2061, 0.6183], ["Cl", "8f", 0.1805, 0.4286, 0.9456]], "relaxed_in": "r²SCAN+U+rVV10 (U = 2.3 eV on Co)", "starting_structure": "a calculated one from the Alexandria database"}, "ground_state": {"method": "r²SCAN+U+rVV10", "program": "dft", "energy_above_hull_meV_per_atom": 41, "magnetic_order": "antiferromagnetic"}, "notes_on_the_results": {"notes": ["The magnetic cell is twice as large as the crystal's primitive cell. That folds the bands, so the next band can be the same one, brought from another wavevector."], "on_the_method": {"known_error": "We have no test on magnets or on bands as narrow as its electrons' and holes', whose masses depend strongly on the functional and the U, and whose real carriers often hop as small polarons."}}, "run_times": {"this_property": ["r²SCAN+U+rVV10 single point with band energies, 7 runs (32 atoms, 48 k-points, spin-polarised): from 86 s (bands at 26 k-points) to 7.5 min (bands at 160 k-points) on 16 vCPUs, summing to 33 min.", "BoltzTraP2, band interpolation and Boltzmann transport (32 atoms, 32 bands, 309 irreducible k-points): 7 s on 4 vCPUs (AMD EPYC).", "Together these used 8.8 vCPU-hours."]}}